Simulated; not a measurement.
{"formula": "WMo2NiB3", "space_group": "Cmcm", "property": "Bader charges", "method": {"name": "r²SCAN, with Bader's analysis of the density", "program": "our DFT code", "known_error": "In our tests on over 100 crystals, our DFT code's and VASP's mean charges of an element differed by 0.01 e in the median, and by about 0.3 e at most, in perchlorates, where our DFT code's match a calculation with all the electrons."}, "notes": ["Sites are numbered by element in the order of the structure's list, and are given only where an element's atoms differ by 0.05 e or more.", "A Bader charge is not an oxidation state: in a salt it's usually smaller, and in an alloy it also counts how the atoms share the space.", "Our own script averages the atoms' charges, and gives any maximum of the density on a bond between two like atoms of a non-metal or metalloid to those atoms.", "Electrons between the atoms, as in an electride, count as an atom's unless the density has a maximum there.", "The values leave out spin–orbit coupling."], "structure": {"cell": {"a": 3.18, "b": 8.411, "c": 10.734}, "sites": [["W", "4c", 0, 0.0011, 0.25], ["Mo", "8f", 0, 0.2875, 0.1089], ["Ni", "4a", 0, 0, 0], ["B", "4c", 0, 0.7072, 0.25], ["B", "8f", 0, 0.4124, 0.6041]], "relaxed_in": "r²SCAN", "starting_structure": "a calculated one, made by putting other elements into a structure from the Materials Project or the Crystallography Open Database and relaxing it with the learned potential PET-OMat"}, "values": {"mean_charges_e": {"W": 0.89, "Mo": 0.81, "Ni": -0.27, "B": -0.75}, "charges_of_unlike_sites_e": {"B1": -0.83, "B2": -0.7}, "mean_basin_volumes_Å3": {"W": 12.7, "Mo": 12.4, "Ni": 10.1, "B": 8.0}}, "ground_state": {"method": "r²SCAN", "program": "our DFT code", "energy_above_hull_meV_per_atom": 1, "magnetic_order": "none"}, "run_times": {"this_property": ["Our DFT code, r²SCAN single point with Bader charges (14 atoms, 648 k-points): 17 s on 16 vCPUs (AMD EPYC)."]}}